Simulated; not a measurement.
{"material": "CaTiO₃/BiAl₀.₅Ga₀.₅O₃ on SrTiO₃(001)", "family": "junctions of perovskite oxides", "design": {"substrate": "SrTiO3", "face": "001", "first": "CaTiO3", "second": "BiAl0.5Ga0.5O3"}, "junction": "CaTiO₃/BiAl₀.₅Ga₀.₅O₃ on SrTiO₃(001)", "structure": "perovskite", "substrate": "SrTiO₃", "face": "(001)", "method": {"program": "dft", "version": "0.2.0 for most permittivities and relaxations of superlattices", "settings": "PAW at 520 eV. Each layer is relaxed in r²SCAN as a strained bulk crystal. Its band edges are those of a dielectric-dependent hybrid, which is PBE0 with its share of exact exchange set once to the inverse of the layer's electronic permittivity in r²SCAN. r²SCAN adds the shifts from a finer k-mesh and from spin–orbit coupling. The potentials at the atoms of an r²SCAN superlattice line up the two layers, whose middles are held while the interfaces relax, and the barriers are the mean of its two interfaces'."}, "check_against_measurements": {"summary": "The barrier for holes was compared with five measured junctions (Schafranek et al., 2011; Treske et al., 2015; Baniecki et al., 2017; Kim et al., 2019; Hoffmann et al., 2026), which are too few for a verdict. Two of the five are photoemission values that their authors think 0.3 and 0.4 eV too small, and two more junctions were left out since laboratories disagree. Its mean error was 0.58 eV in a value, more than the measured values' mean size of 0.34 eV, and 0.43 eV in a change between two junctions, which beats predicting no change (0.73 eV) only through one of the five. Two barriers calculated as 1.1 eV were measured as 0.16 and 0.30 eV, and one calculated as −0.54 eV as 0.15 eV. HSE06, which hadn't been chosen beforehand, did better on the same five, with 0.37 eV in a value and 0.16 eV in a change. The barrier for electrons did worse than predicting no change, with a mean error of 1.2 eV on six junctions, whose values were derived from valence offsets and gaps, or from tunnelling fits that their authors call underestimates (Kim et al., 2017 and 2019; Cho et al., 2021). Alloys and the gaps are unchecked.", "properties": {"barrier for holes": {"bar": "missed, with too few cases, an error in a change of 0.43 eV, against a bar of 0.35 and 0.73 for predicting no change, and an error in a value of 0.58 eV, against a bar of 0.17", "least_change_taken_as_resolved": "0.75 eV"}}, "failed": {"barrier for electrons": "an error in a change of 0.83 eV, against a bar of 0.13 and 0.27 for predicting no change"}}, "warnings": "An alloy is one small ordered cell, the interfaces are undoped, and the atoms don't vibrate. Whether a layer could be grown, or would relax its strain, separate or take another structure, is untested. Each bulk layer keeps a centre of inversion, so a ferroelectric is calculated unpolarised. The superlattice's free planes can polarise. In five junctions with a titanate, barring their moves in the plane changed the r²SCAN line-up by up to 0.05 eV. Relaxed in the DFT code's r²SCAN, eleven alloys' lattice constants lay from 0.1% below to 0.8% above the interpolated ones, so an alloy's strains can be out by that much. Two B cations in equal amounts are in rock-salt order, whose gap may be far from a random alloy's. The layers share an AO plane at one interface and a BO₂ plane at the other, and the barriers are the mean of the two. Those planes leave no charge even where the cations' valences differ, so any electron gas is left out.", "definitions": "The barrier for electrons is the second layer's conduction edge less the first's, and that for holes is the first's valence edge less the second's. Of the four methods, the last is the result, and the only one that the check against measurements speaks of. The substrate only sets the lattice in the plane. Strain is positive under tension, against a lattice that in an alloy is interpolated linearly between calculated ones.", "barriers_from_the_first_layer_into_the_second_eV": {"r²SCAN": {"electrons": 0.664, "holes": -0.68}, "HSE06": {"electrons": 0.282, "holes": -0.804}, "dielectric-dependent hybrid": {"electrons": 0.333, "holes": -0.81}, "that hybrid with spin–orbit coupling": {"electrons": -0.234, "holes": -0.767}}, "calculated_alignment": "straddling (type I)", "layers": [{"material": "CaTiO₃", "is_an_ordered_model_of_an_alloy": false, "strains_along_the_cell_vectors_in_the_plane_percent": [2.28, 2.28], "principal_strains_in_the_plane_percent": [2.28, 2.28], "strain_along_the_growth_percent": -1.46, "mean_bonds_A": {"Ti–O": 1.975}, "mean_B_O_B_angles_degrees": {"in the plane": 156.4, "across the plane": 153.1}, "electronic_permittivity_r2scan": 5.69, "share_of_exact_exchange": 0.176, "orbitals_of_the_edges_r2scan": {"valence": {"O 2p": 0.993}, "conduction": {"O 2p": 0.022, "Ti 3d": 0.977}}, "gap_eV": {"r²SCAN": 2.691, "HSE06": 3.796, "dielectric-dependent hybrid": 3.841, "that hybrid with spin–orbit coupling": 3.834}, "structure_before_relaxing_A": {"symbols": ["O", "O", "O", "O", "O", "O", "O", "O", "O", "O", "O", "O", "Ti", "Ti", "Ti", "Ti", "Ca", "Ca", "Ca", "Ca"], "cell": [[5.524, 0.0, 0.0], [0.0, 5.524, 0.0], [0.0, 0.0, 7.535498]], "positions": [[1.2429, 1.5191, -0.188392], [4.0049, 1.2429, 0.188392], [1.5191, 4.2811, -0.188392], [4.2811, 4.0049, 0.188392], [0.276194, 0.0, 1.883874], [2.485806, 2.762, 1.883874], [1.2429, 1.5191, 3.956141], [4.0049, 1.2429, 3.579357], [1.5191, 4.2811, 3.956141], [4.2811, 4.0049, 3.579357], [-0.276194, 0.0, 5.651623], [3.038194, 2.762, 5.651623], [0.0, 0.0, 0.0], [2.762, 2.762, 0.0], [0.0, 0.0, 3.767749], [2.762, 2.762, 3.767749], [2.762, 0.0, 1.883874], [0.0, 2.762, 1.883874], [2.762, 0.0, 5.651623], [0.0, 2.762, 5.651623]]}, "structure_after_relaxing_A": {"symbols": ["O", "O", "O", "O", "O", "O", "O", "O", "O", "O", "O", "O", "Ti", "Ti", "Ti", "Ti", "Ca", "Ca", "Ca", "Ca"], "cell": [[5.524, 0.0, 0.0], [0.0, 5.524, 0.0], [0.0, 0.0, 7.526673]], "positions": [[1.194969, 1.569515, 7.216688], [3.956969, 1.192485, 0.309985], [1.567031, 4.331515, 7.216688], [4.329031, 3.954485, 0.309985], [0.437428, 0.104485, 1.881668], [2.324572, 2.866485, 1.881668], [1.194969, 1.569515, 4.073322], [3.956969, 1.192485, 3.453351], [1.567031, 4.331515, 4.073322], [4.329031, 3.954485, 3.453351], [5.086572, -0.104485, 5.645005], [3.199428, 2.657515, 5.645005], [0.0, -0.0, 0.0], [2.762, 2.762, 0.0], [0.0, -0.0, 3.763337], [2.762, 2.762, 3.763337], [2.803752, -0.211277, 1.881668], [-0.041752, 2.550723, 1.881668], [2.720248, 0.211277, 5.645005], [0.041752, 2.973277, 5.645005]]}}, {"material": "BiAl₀.₅Ga₀.₅O₃", "is_an_ordered_model_of_an_alloy": true, "strains_along_the_cell_vectors_in_the_plane_percent": [1.98, 1.98], "principal_strains_in_the_plane_percent": [1.98, 1.98], "strain_along_the_growth_percent": -1.96, "mean_bonds_A": {"Al–O": 1.938, "Ga–O": 2.011}, "mean_B_O_B_angles_degrees": {"in the plane": 155.9, "across the plane": 153.4}, "electronic_permittivity_r2scan": 6.13, "share_of_exact_exchange": 0.163, "orbitals_of_the_edges_r2scan": {"valence": {"O 2s": 0.01, "O 2p": 0.834, "Bi 6s": 0.133, "Bi 6p": 0.011}, "conduction": {"O 2s": 0.121, "O 2p": 0.163, "Bi 6p": 0.711}}, "gap_eV": {"r²SCAN": 2.675, "HSE06": 3.273, "dielectric-dependent hybrid": 3.364, "that hybrid with spin–orbit coupling": 2.833}, "structure_before_relaxing_A": {"symbols": ["O", "O", "O", "O", "O", "O", "O", "O", "O", "O", "O", "O", "Al", "Ga", "Ga", "Al", "Bi", "Bi", "Bi", "Bi"], "cell": [[5.524, 0.0, 0.0], [0.0, 5.524, 0.0], [0.0, 0.0, 7.571616]], "positions": [[1.2429, 1.5191, -0.189285], [4.0049, 1.2429, 0.189285], [1.5191, 4.2811, -0.189285], [4.2811, 4.0049, 0.189285], [0.276207, 0.0, 1.892904], [2.485793, 2.762, 1.892904], [1.2429, 1.5191, 3.975093], [4.0049, 1.2429, 3.596523], [1.5191, 4.2811, 3.975093], [4.2811, 4.0049, 3.596523], [-0.276207, 0.0, 5.678712], [3.038207, 2.762, 5.678712], [0.0, 0.0, 0.0], [2.762, 2.762, 0.0], [0.0, 0.0, 3.785808], [2.762, 2.762, 3.785808], [2.762, 0.0, 1.892904], [0.0, 2.762, 1.892904], [2.762, 0.0, 5.678712], [0.0, 2.762, 5.678712]]}, "structure_after_relaxing_A": {"symbols": ["O", "O", "O", "O", "O", "O", "O", "O", "O", "O", "O", "O", "Al", "Ga", "Ga", "Al", "Bi", "Bi", "Bi", "Bi"], "cell": [[5.524, 0.0, 0.0], [0.0, 5.524, 0.0], [0.001208, 0.0, 7.510752]], "positions": [[1.136394, 1.564216, 7.215097], [3.991753, 1.172966, 0.323278], [1.533455, 4.351034, 7.187474], [4.388814, 3.959784, 0.295655], [0.427653, 0.116584, 1.850689], [2.334951, 2.878584, 1.904687], [1.230357, 1.589034, 4.078654], [3.89779, 1.197784, 3.459721], [1.627418, 4.326216, 4.051031], [4.294851, 3.934966, 3.432098], [5.097555, -0.116584, 5.660063], [3.190257, 2.645416, 5.606065], [-0.0, 0.0, -0.0], [2.762, 2.762, -0.0], [0.000604, 0.0, 3.755376], [2.762604, 2.762, 3.755376], [2.806324, -0.245068, 1.908114], [-0.04372, 2.516932, 1.847263], [2.718884, 0.245068, 5.602639], [0.044928, 3.007068, 5.66349]]}}], "superlattice": {"thicknesses_A": {"BiAl₀.₅Ga₀.₅O₃": 20.7, "CaTiO₃": 24.5}, "atoms_held": [1, 3, 6, 8, 11, 14, 17, 20, 23, 26, 29, 31, 34, 36, 39, 42, 45, 48, 51, 53, 56, 59, 63, 66, 70, 73, 76, 79, 82, 85, 89, 92, 95, 98, 102, 105, 108, 111, 115, 118], "structure_before_relaxing_A": {"symbols": ["O", "O", "O", "O", "O", "O", "O", "O", "O", "O", "O", "O", "O", "O", "O", "O", "O", "O", "O", "O", "O", "O", "O", "O", "O", "O", "O", "O", "O", "O", "O", "O", "O", "Al", "Al", "Al", "Ga", "Ga", "Ga", "Ga", "Ga", "Al", "Al", "Al", "Bi", "Bi", "Bi", "Bi", "Bi", "Bi", "Bi", "Bi", "Bi", "Bi", "Bi", "O", "O", "O", "O", "O", "O", "O", "O", "O", "O", "O", "O", "O", "O", "O", "O", "O", "O", "O", "O", "O", "O", "O", "O", "O", "O", "O", "O", "O", "O", "O", "O", "O", "O", "O", "O", "O", "O", "O", "Ti", "Ti", "Ti", "Ti", "Ti", "Ti", "Ti", "Ti", "Ti", "Ti", "Ti", "Ti", "Ti", "Ca", "Ca", "Ca", "Ca", "Ca", "Ca", "Ca", "Ca", "Ca", "Ca", "Ca", "Ca", "Ca"], "cell": [[5.524, 0.0, 0.0], [0.0, 5.524, 0.0], [0.003322, 0.0, 45.116255]], "positions": [[1.138508, 1.564216, 44.8206], [1.136394, 1.564216, 7.215097], [1.137602, 1.564216, 14.725849], [3.992961, 1.172966, 7.83403], [3.994169, 1.172966, 15.344782], [1.535569, 4.351034, 44.792977], [1.533455, 4.351034, 7.187474], [1.534663, 4.351034, 14.698226], [4.390022, 3.959784, 7.806407], [4.39123, 3.959784, 15.317159], [0.427653, 0.116584, 1.850689], [0.428861, 0.116584, 9.361441], [0.430069, 0.116584, 16.872193], [2.334951, 2.878584, 1.904687], [2.336159, 2.878584, 9.415439], [2.337367, 2.878584, 16.926191], [1.230357, 1.589034, 4.078654], [1.231565, 1.589034, 11.589406], [1.232773, 1.589034, 19.100158], [3.89779, 1.197784, 3.459721], [3.898998, 1.197784, 10.970473], [3.900206, 1.197784, 18.481225], [1.627418, 4.326216, 4.051031], [1.628626, 4.326216, 11.561783], [1.629834, 4.326216, 19.072535], [4.294851, 3.934966, 3.432098], [4.296059, 3.934966, 10.94285], [4.297267, 3.934966, 18.453602], [5.097555, 5.407416, 5.660063], [5.098763, 5.407416, 13.170815], [3.190257, 2.645416, 5.606065], [3.191465, 2.645416, 13.116817], [3.192673, 2.645416, 20.627569], [0.0, 0.0, -0.0], [0.001208, 0.0, 7.510752], [0.002416, 0.0, 15.021504], [2.763208, 2.762, 7.510752], [2.764416, 2.762, 15.021504], [0.000604, 0.0, 3.755376], [0.001812, 0.0, 11.266128], [0.00302, 0.0, 18.77688], [2.762604, 2.762, 3.755376], [2.763812, 2.762, 11.266128], [2.76502, 2.762, 18.77688], [2.806324, 5.278932, 1.908114], [2.807532, 5.278932, 9.418866], [2.80874, 5.278932, 16.929618], [5.48028, 2.516932, 1.847263], [5.481488, 2.516932, 9.358015], [5.482696, 2.516932, 16.868767], [2.718884, 0.245068, 5.602639], [2.720092, 0.245068, 13.113391], [0.044928, 3.007068, 5.66349], [0.046136, 3.007068, 13.174242], [0.047344, 3.007068, 20.684994], [1.198291, 1.569515, 22.226251], [1.198291, 1.569515, 29.752924], [1.198291, 1.569515, 37.279597], [3.960291, 1.192485, 22.846221], [3.960291, 1.192485, 30.372894], [3.960291, 1.192485, 37.899567], [3.956969, 1.192485, 0.309985], [1.570353, 4.331515, 22.226251], [1.570353, 4.331515, 29.752924], [1.570353, 4.331515, 37.279597], [4.332353, 3.954485, 22.846221], [4.332353, 3.954485, 30.372894], [4.332353, 3.954485, 37.899567], [4.329031, 3.954485, 0.309985], [0.44075, 0.104485, 24.417904], [0.44075, 0.104485, 31.944577], [0.44075, 0.104485, 39.47125], [2.327894, 2.866485, 24.417904], [2.327894, 2.866485, 31.944577], [2.327894, 2.866485, 39.47125], [1.198291, 1.569515, 26.609558], [1.198291, 1.569515, 34.136231], [1.198291, 1.569515, 41.662904], [3.960291, 1.192485, 25.989587], [3.960291, 1.192485, 33.51626], [3.960291, 1.192485, 41.042933], [1.570353, 4.331515, 26.609558], [1.570353, 4.331515, 34.136231], [1.570353, 4.331515, 41.662904], [4.332353, 3.954485, 25.989587], [4.332353, 3.954485, 33.51626], [4.332353, 3.954485, 41.042933], [5.089894, 5.419515, 20.654568], [5.089894, 5.419515, 28.181241], [5.089894, 5.419515, 35.707914], [5.089894, 5.419515, 43.234587], [3.20275, 2.657515, 28.181241], [3.20275, 2.657515, 35.707914], [3.20275, 2.657515, 43.234587], [0.003322, 0.0, 22.536236], [0.003322, 0.0, 30.062909], [0.003322, 0.0, 37.589582], [2.765322, 2.762, 22.536236], [2.765322, 2.762, 30.062909], [2.765322, 2.762, 37.589582], [2.762, 2.762, -0.0], [0.003322, 0.0, 26.299573], [0.003322, 0.0, 33.826246], [0.003322, 0.0, 41.352919], [2.765322, 2.762, 26.299573], [2.765322, 2.762, 33.826246], [2.765322, 2.762, 41.352919], [2.807074, 5.312723, 24.417904], [2.807074, 5.312723, 31.944577], [2.807074, 5.312723, 39.47125], [5.48557, 2.550723, 24.417904], [5.48557, 2.550723, 31.944577], [5.48557, 2.550723, 39.47125], [2.72357, 0.211277, 20.654568], [2.72357, 0.211277, 28.181241], [2.72357, 0.211277, 35.707914], [2.72357, 0.211277, 43.234587], [0.045074, 2.973277, 28.181241], [0.045074, 2.973277, 35.707914], [0.045074, 2.973277, 43.234587]]}, "structure_after_relaxing_A": {"symbols": ["O", "O", "O", "O", "O", "O", "O", "O", "O", "O", "O", "O", "O", "O", "O", "O", "O", "O", "O", "O", "O", "O", "O", "O", "O", "O", "O", "O", "O", "O", "O", "O", "O", "Al", "Al", "Al", "Ga", "Ga", "Ga", "Ga", "Ga", "Al", "Al", "Al", "Bi", "Bi", "Bi", "Bi", "Bi", "Bi", "Bi", "Bi", "Bi", "Bi", "Bi", "O", "O", "O", "O", "O", "O", "O", "O", "O", "O", "O", "O", "O", "O", "O", "O", "O", "O", "O", "O", "O", "O", "O", "O", "O", "O", "O", "O", "O", "O", "O", "O", "O", "O", "O", "O", "O", "O", "O", "Ti", "Ti", "Ti", "Ti", "Ti", "Ti", "Ti", "Ti", "Ti", "Ti", "Ti", "Ti", "Ti", "Ca", "Ca", "Ca", "Ca", "Ca", "Ca", "Ca", "Ca", "Ca", "Ca", "Ca", "Ca", "Ca"], "cell": [[5.524, 0.0, 0.0], [0.0, 5.524, 0.0], [0.003322, 0.0, 45.116255]], "positions": [[1.236374, 1.542061, 44.803553], [1.136394, 1.564216, 7.215097], [1.264124, 1.476062, 14.688654], [3.992961, 1.172966, 7.83403], [4.160601, 1.377334, 15.323246], [1.587249, 4.3477, 44.84405], [1.533455, 4.351034, 7.187474], [1.42067, 4.270452, 14.70265], [4.390022, 3.959784, 7.806407], [4.202187, 4.181108, 15.341988], [0.428832, 0.063134, 1.81969], [0.428861, 0.116584, 9.361441], [0.353985, 0.191836, 16.87794], [2.487883, 2.910132, 1.903619], [2.336159, 2.878584, 9.415439], [2.447461, 2.953081, 16.935613], [1.321973, 1.52768, 4.089768], [1.231565, 1.589034, 11.589406], [1.456165, 1.40081, 19.102929], [4.000382, 1.292016, 3.413703], [3.898998, 1.197784, 10.970473], [4.228838, 1.586254, 18.547928], [1.669401, 4.341083, 3.994393], [1.628626, 4.326216, 11.561783], [1.408039, 4.1054, 19.083621], [4.348349, 3.934484, 3.491299], [4.296059, 3.934966, 10.94285], [4.024003, 4.291446, 18.581348], [5.160371, 5.376565, 5.649792], [5.098763, 5.407416, 13.170815], [3.194656, 2.691441, 5.613857], [3.191465, 2.645416, 13.116817], [3.114992, 2.761254, 20.681483], [5.503466, 5.51876, 45.081968], [0.001208, 0.0, 7.510752], [0.007208, 0.015504, 15.011971], [2.763208, 2.762, 7.510752], [2.7543, 2.767229, 15.014372], [5.49134, 0.047495, 3.724856], [0.001812, 0.0, 11.266128], [0.071949, 5.415306, 18.799277], [2.752255, 2.757467, 3.773755], [2.763812, 2.762, 11.266128], [2.756324, 2.766278, 18.825469], [2.650621, 5.239801, 1.880587], [2.807532, 5.278932, 9.418866], [2.862995, 5.173751, 16.907791], [5.233061, 2.577473, 1.818405], [5.481488, 2.516932, 9.358015], [5.443681, 2.414329, 16.88226], [2.577036, 0.230642, 5.618804], [2.720092, 0.245068, 13.113391], [5.458232, 3.059471, 5.622335], [0.046136, 3.007068, 13.174242], [0.07096, 2.472901, 20.521971], [1.178442, 1.655649, 22.316736], [1.198291, 1.569515, 29.752924], [1.147347, 1.57482, 37.281805], [3.926635, 1.241763, 22.899298], [3.960291, 1.192485, 30.372894], [3.899646, 1.18644, 37.90837], [4.049172, 1.254064, 0.301527], [1.608807, 4.433612, 22.294229], [1.570353, 4.331515, 29.752924], [1.550956, 4.358556, 37.286676], [4.366943, 3.997715, 22.86632], [4.332353, 3.954485, 30.372894], [4.309695, 3.922687, 37.905088], [4.360997, 3.996663, 0.257295], [0.45038, 0.148226, 24.434619], [0.44075, 0.104485, 31.944577], [0.422918, 0.115722, 39.479915], [2.334672, 2.929208, 24.443226], [2.327894, 2.866485, 31.944577], [2.314426, 2.873771, 39.475321], [1.194442, 1.628761, 26.612092], [1.198291, 1.569515, 34.136231], [1.185371, 1.615944, 41.662782], [3.918018, 1.206015, 25.999122], [3.960291, 1.192485, 33.51626], [3.941476, 1.148301, 41.065572], [1.578783, 4.394864, 26.626376], [1.570353, 4.331515, 34.136231], [1.620448, 4.345395, 41.659015], [4.390954, 3.967597, 25.996202], [4.332353, 3.954485, 33.51626], [4.377868, 3.933765, 41.067769], [5.143151, 0.219449, 20.689027], [5.090266, 5.442272, 28.190027], [5.089894, 5.419515, 35.707914], [5.132344, 5.432133, 43.259961], [3.203074, 2.679301, 28.192287], [3.20275, 2.657515, 35.707914], [3.184444, 2.648789, 43.233852], [0.07315, 5.371435, 22.58298], [0.003322, 0.0, 30.062909], [0.104139, 0.012696, 37.579015], [2.811362, 2.654112, 22.55183], [2.765322, 2.762, 30.062909], [2.868015, 2.737641, 37.60285], [2.646985, 2.746559, 45.033423], [0.033241, 5.413516, 26.312125], [0.003322, 0.0, 33.826246], [5.396952, 5.500753, 41.374472], [2.749387, 2.652977, 26.290761], [2.765322, 2.762, 33.826246], [2.624522, 2.779227, 41.351612], [2.820383, 5.263297, 24.440609], [2.807074, 5.312723, 31.944577], [2.779127, 5.29896, 39.472949], [5.508692, 2.489695, 24.443105], [5.48557, 2.550723, 31.944577], [5.478723, 2.526255, 39.474053], [2.808041, 5.428565, 20.551737], [2.740715, 0.191788, 28.210678], [2.72357, 0.211277, 35.707914], [2.708823, 0.206266, 43.210854], [0.031224, 2.945863, 28.206581], [0.045074, 2.973277, 35.707914], [5.47697, 2.970721, 43.233667]]}}, "run_times": ["r²SCAN relaxation of a strained layer in the DFT code, 4 runs (20 atoms): 21 to 66 s each on 16 vCPUs (AMD EPYC, Intel Xeon).", "r²SCAN bands and permittivity of a strained layer in the DFT code, 2 runs (20 atoms): 64 to 89 s each on 16 vCPUs (AMD EPYC, Intel Xeon).", "r²SCAN, HSE06, dielectric-dependent hybrid and spin–orbit levels of a strained layer in the DFT code, 2 runs (20 atoms): 117 s each on 16 vCPUs (Intel Xeon).", "r²SCAN relaxation of the superlattice (120 atoms): 355 s on 16 vCPUs (AMD EPYC).", "r²SCAN relaxation of the superlattice (120 atoms): 238 s on 16 vCPUs (Intel Xeon)."]}